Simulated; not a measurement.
{"material": "P6₃mc MoN(10-11) on Im-3m W(110)", "family": "joints between two conductors", "design": {"substrate": "W", "film": "MoN", "fit": 1}, "method": "One abrupt interface between two stoichiometric slabs in vacuum, at 0 K, with the film strained to the substrate. Indices are on the axes of each space group's standard setting. Each crystal was relaxed beforehand in r²SCAN+rVV10 in VASP. The learned potential PET-MAD ranked its faces and endings, and with D3 chose the arrangement, and but for magnetic metals and some other magnets set the film's thinning and inner displacements and each slab's far face, which DFT holds as they are. r²SCAN+rVV10 in our DFT code (PAW, 480 eV, dipole correction) relaxed up to 6 Å on each side of the interface, and the same atoms of each slab alone, for up to three pairs of endings. The values are those of the pair with the highest work of separation less the cost of its two cuts, which is the potential's less what the bare slabs gain in DFT.", "check_against_measurements": {"summary": "The works were compared with published values for 30 pairs. The 6 pairs of solid elements, whose values rest on estimated surface energies, were 0.27 J/m² off (root mean square), but the 24 of a metal on a carbide, nitride or boride, mostly measured as liquid drops and then raised by 28% (the median by which the solid metals' calculated surface energies exceed their liquids' measured surface tensions), were 1.3 J/m² too high on average, and their differences hardly beat predicting none (1.15 against 1.26 J/m²). The work functions of 41 faces, nearly all of elements, were 0.31 eV off, and 0.11 eV too low on average. Works between other compounds, and the distance, are unchecked. About a fifth of the library was added after this comparison: most of its magnets, ordered alloys and semimetals, every crystal of over 24 atoms, and those with Pr, Nd or a noble gas.", "properties": {"work of separation": {"bar": "missed, with an error in a change of 1.18 J/m², against a bar of 0.45 and 1.44 for predicting no change", "least_change_taken_as_resolved": "1.45 J/m²"}, "contact potential": {"bar": "missed, with an error in a change of 0.41 eV, against a bar of 0.30 and 0.82 for predicting no change", "least_change_taken_as_resolved": "0.45 eV"}}}, "warnings": ["Nothing tests how far the two crystals would react in time, or whether this interface could be grown. Other faces, endings or oxygen contents can give very different values."], "substrate": {"formula": "W", "space_group": "Im-3m", "lattice_lengths_A": [3.159, 3.159, 3.159], "face": "(110)", "cells_in_the_ending": 1, "outer_planes_before_relaxing": "W, W at 2.2 Å", "bare_work_function_eV": 4.98}, "film": {"formula": "MoN", "space_group": "P6_3mc", "lattice_lengths_A": [5.733, 5.733, 5.637], "face": "(10-11)", "cells_in_the_ending": 1, "outer_planes_before_relaxing": "N₂, Mo₄N at 0.5 Å, N at 0.7 Å, Mo₄N₂ at 2.1 Å", "on_the_relaxed_bare_face": "each element's outermost atom lies at a depth of 0.0 Å for N and 0.4 Å for Mo", "note": "The lattice lengths are the unstrained crystal's, and the bare levels the strained film's.", "bare_work_function_eV": 3.94}, "fit": "1 cell of MoN(10-11) on 6 of W(110), with [1-210] along [1-1-1], in 42.3 Å² and 100 atoms; the film is strained by +3.0% and −4.6% in the plane and +1.1% along its normal", "values": {"work_of_separation_J_per_m2": 5.19, "shortest_distance_across_A": 2.01, "contact_potential_eV": -1.04}, "standard_errors": {}, "definitions": {"work_of_separation_J_per_m2": "The energy to part the interface into two relaxed slabs, with the film still strained.", "shortest_distance_across_A": "The shortest distance between an atom of the substrate and one of the film.", "contact_potential_eV": "The film's work function less the substrate's, on the bare faces that join."}, "search": ["the learned potential PET-MAD, with D3's dispersion, relaxed 32 placings, and has a work of separation of 5.25 J/m² for this one", "MoN ends, before relaxing and in one cell of its face, in N₂, Mo₄N at 0.5 Å, N at 0.7 Å, Mo₄N₂ at 2.1 Å"], "other_endings": [], "bonding": "shortest distance across 2.01 Å (N–W, the film's atom first); contacts within 1.17 times their covalent radii and 0.7 Å of both atoms' shortest: N–W 9.4 per nm² at 2.01–2.25 Å, Mo–W 14.2 per nm² at 2.76–2.81 Å", "structure": {"cell_A": [[5.471, 0.0, 0.0], [-2.736, 7.738, 0.0], [0.0, 0.0, 40.32]], "symbols": "W W W W W W W W W W W W W W W W W W W W W W W W W W W W W W W W W W W W N N Mo Mo Mo Mo N N N N Mo Mo Mo Mo N N N N Mo Mo Mo Mo N N N N Mo Mo Mo Mo N N N N Mo Mo Mo Mo N N N N Mo Mo Mo Mo N N N N Mo Mo Mo Mo N N N N Mo Mo Mo Mo N N", "substrate_atoms": 36, "positions_from_the_learned_potential_A": [[0.91, 1.29, 6.83], [0.0, 0.0, 8.98], [0.91, 1.29, 11.21], [5.46, 0.01, 13.44], [0.91, 1.31, 15.73], [2.56, 7.67, 17.95], [0.0, 3.87, 6.83], [-0.91, 2.58, 8.98], [0.0, 3.87, 11.21], [-0.91, 2.57, 13.45], [0.03, 3.85, 15.66], [-0.68, 2.69, 18.09], [-0.91, 6.45, 6.83], [-1.82, 5.16, 8.98], [-0.91, 6.45, 11.21], [-1.82, 5.15, 13.42], [-0.94, 6.47, 15.61], [-1.81, 5.16, 17.75], [3.65, 1.29, 6.83], [2.74, 0.0, 8.98], [3.65, 1.29, 11.21], [2.73, 0.01, 13.44], [3.65, 1.31, 15.73], [-0.17, 7.67, 17.93], [2.74, 3.87, 6.83], [1.82, 2.58, 8.98], [2.74, 3.87, 11.21], [1.83, 2.57, 13.45], [2.77, 3.85, 15.66], [2.05, 2.69, 18.08], [1.82, 6.45, 6.83], [0.91, 5.16, 8.98], [1.82, 6.45, 11.21], [0.91, 5.15, 13.43], [1.8, 6.47, 15.61], [0.92, 5.16, 17.75], [-1.8, 6.36, 33.49], [0.94, 6.36, 33.49], [2.31, 4.86, 33.09], [0.94, 0.84, 33.08], [3.68, 0.83, 33.08], [-0.43, 4.86, 33.09], [3.68, 3.04, 33.04], [0.94, 3.04, 33.03], [2.31, 0.29, 31.58], [5.04, 0.29, 31.58], [-0.43, 2.45, 31.56], [0.93, 6.29, 31.4], [-1.79, 6.29, 31.4], [2.32, 2.45, 31.55], [2.31, 4.65, 31.05], [-0.43, 4.64, 31.05], [3.68, 2.17, 29.84], [0.94, 2.17, 29.84], [2.3, 0.53, 29.39], [3.66, 4.34, 29.36], [0.95, 4.34, 29.36], [5.05, 0.53, 29.39], [0.94, 6.54, 29.24], [-1.79, 6.54, 29.23], [-0.43, 3.73, 27.82], [2.31, 3.72, 27.81], [2.31, 5.92, 27.72], [0.92, 2.02, 27.69], [3.69, 2.02, 27.69], [-0.43, 5.89, 27.7], [2.31, 0.36, 27.27], [5.04, 0.36, 27.26], [0.94, 5.56, 26.06], [-1.79, 5.56, 26.06], [-0.43, 3.9, 25.62], [3.66, 0.02, 25.61], [0.95, 0.02, 25.61], [2.31, 3.92, 25.64], [0.94, 2.2, 25.5], [3.68, 2.2, 25.5], [2.31, 7.13, 24.09], [-0.43, 7.12, 24.07], [2.3, 1.58, 23.96], [-1.82, 5.41, 23.92], [0.96, 5.41, 23.92], [-0.42, 1.57, 23.96], [-0.43, 3.76, 23.49], [2.3, 3.75, 23.49], [0.94, 1.25, 22.32], [3.68, 1.28, 22.33], [2.29, 7.33, 21.93], [0.91, 3.43, 21.83], [3.69, 3.44, 21.84], [-0.38, 7.33, 21.93], [-1.78, 5.64, 21.72], [0.95, 5.62, 21.72], [2.29, 2.87, 20.24], [-0.45, 2.86, 20.24], [-0.43, 5.0, 20.18], [3.68, 1.14, 20.17], [1.01, 1.12, 20.17], [2.31, 5.0, 20.19], [2.36, 7.29, 19.9], [-0.37, 7.26, 19.89]], "relaxed_positions_A": [[0.91, 1.29, 6.83], [0.0, 0.0, 8.98], [0.91, 1.29, 11.21], [5.46, 0.01, 13.44], [0.92, 1.3, 15.72], [2.59, 7.67, 17.95], [0.0, 3.87, 6.83], [-0.91, 2.58, 8.98], [0.0, 3.87, 11.21], [-0.91, 2.57, 13.44], [0.03, 3.85, 15.67], [-0.76, 2.63, 18.05], [-0.91, 6.45, 6.83], [-1.82, 5.16, 8.98], [-0.91, 6.45, 11.21], [-1.82, 5.15, 13.43], [-0.94, 6.47, 15.63], [-1.82, 5.14, 17.76], [3.65, 1.29, 6.83], [2.74, 0.0, 8.98], [3.65, 1.29, 11.21], [2.73, 0.01, 13.44], [3.65, 1.3, 15.72], [-0.15, 7.68, 17.96], [2.74, 3.87, 6.83], [1.82, 2.58, 8.98], [2.74, 3.87, 11.21], [1.82, 2.57, 13.44], [2.76, 3.85, 15.67], [1.98, 2.63, 18.06], [1.82, 6.45, 6.83], [0.91, 5.16, 8.98], [1.82, 6.45, 11.21], [0.91, 5.15, 13.43], [1.8, 6.47, 15.63], [0.91, 5.14, 17.76], [-1.8, 6.31, 33.5], [0.93, 6.3, 33.5], [2.3, 4.81, 33.09], [0.93, 0.78, 33.08], [3.67, 0.78, 33.08], [-0.44, 4.81, 33.09], [3.67, 2.99, 33.04], [0.94, 2.98, 33.03], [2.3, 0.23, 31.58], [5.04, 0.23, 31.58], [-0.44, 2.4, 31.56], [0.93, 6.23, 31.4], [-1.79, 6.24, 31.4], [2.31, 2.4, 31.56], [2.3, 4.6, 31.06], [-0.43, 4.59, 31.05], [3.67, 2.12, 29.84], [0.93, 2.12, 29.84], [2.3, 0.48, 29.39], [3.66, 4.29, 29.36], [0.95, 4.29, 29.36], [5.04, 0.48, 29.4], [0.93, 6.49, 29.24], [-1.8, 6.48, 29.24], [-0.43, 3.68, 27.83], [2.3, 3.67, 27.82], [2.3, 5.86, 27.72], [0.91, 1.96, 27.7], [3.69, 1.96, 27.7], [-0.43, 5.84, 27.71], [2.3, 0.31, 27.27], [5.04, 0.3, 27.26], [0.93, 5.5, 26.07], [-1.8, 5.51, 26.07], [-0.43, 3.84, 25.63], [3.65, -0.03, 25.62], [0.95, -0.03, 25.62], [2.3, 3.86, 25.65], [0.93, 2.14, 25.5], [3.67, 2.14, 25.5], [2.3, 7.09, 24.1], [-0.44, 7.06, 24.08], [2.29, 1.52, 23.95], [-1.84, 5.38, 23.92], [0.98, 5.4, 23.91], [-0.42, 1.51, 23.94], [-0.44, 3.74, 23.51], [2.3, 3.7, 23.5], [0.94, 1.14, 22.3], [3.68, 1.2, 22.32], [2.25, 7.23, 21.94], [0.92, 3.38, 21.87], [3.67, 3.39, 21.87], [-0.36, 7.25, 21.93], [-1.79, 5.58, 21.72], [0.95, 5.54, 21.71], [2.29, 2.82, 20.28], [-0.45, 2.84, 20.25], [-0.44, 4.93, 20.19], [3.73, 1.13, 20.17], [0.93, 1.16, 20.15], [2.31, 4.92, 20.18], [2.35, 7.22, 19.9], [-0.37, 7.24, 19.91]], "largest_force_eV_per_A": 0.065}, "run_times": ["structure search with the learned potential PET-MAD and D3 (100 atoms): 151 s on 16 vCPUs (AMD EPYC).", "r²SCAN+rVV10 relaxation of a slab in our DFT code, 3 runs (36 to 100 atoms): 34 to 895 s each on 16 vCPUs (AMD EPYC, Intel Xeon).", "r²SCAN+rVV10 single point of a slab in our DFT code, 3 runs (36 to 100 atoms): 42 to 187 s each on 16 vCPUs (AMD EPYC)."]}